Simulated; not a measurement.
{"formula": "Ba2LaMnTe5", "space_group": "Cmc2_1", "property": "electric field gradients and quadrupole couplings", "method": {"name": "r²SCAN+rVV10", "program": "dft", "known_error": "In our tests on 74 crystals, none a known magnet or with a U, 83 quadrupole couplings lay typically 10% from the measured ones, but small ones can be far off, and in four salts with nearly degenerate d orbitals Fe's Mössbauer splittings were mostly 1.6 to 3 times too large."}, "notes": ["The gradients are for atoms at rest. Vzz is the tensor's principal value of largest size. A coupling is the size of eQVzz/h, for the isotope's tabulated quadrupole moment Q (Stone, IAEA, INDC(NDS)-0833, 2021). A site's number counts its element's sites in the structure's order.", "Spin–orbit coupling is left out, which can move the gradients at and beside Te. In our tests it moved some heavy elements' by next to nothing, and Bi's in Bi₂Se₃ by over half.", "The gradients are those of the magnetic state, whose order, uneven filling of the orbitals or slight distortion can give a site a gradient or an asymmetry that the structure's symmetry forbids. Where it makes a site's atoms differ, the largest is given. An NQR line leaves out the hyperfine field of that order, which would split it.", "The remaining notes are on the crystal's structure and ground state.", "Without a U, the gap in r²SCAN+rVV10 of a compound with moments on an open d shell can be several times too narrow.", "r²SCAN+rVV10 can choose the wrong magnetic order, or give one to a crystal that really has none."], "caution": "Some of these results are doubtful; see the notes after them.", "values": {"sites": {"Ba1": {"Vzz_1e21_V_per_m2": 3.87, "asymmetry": 0.31, "isotope": "137Ba", "quadrupole_coupling_size_MHz": 22.1, "highest_NQR_line_MHz": 11.2}, "Ba2": {"Vzz_1e21_V_per_m2": 2.26, "asymmetry": 0.83, "isotope": "137Ba", "quadrupole_coupling_size_MHz": 12.9, "highest_NQR_line_MHz": 7.16}, "La": {"Vzz_1e21_V_per_m2": -7.02, "asymmetry": 0.32, "isotope": "139La", "quadrupole_coupling_size_MHz": 35.0, "highest_NQR_line_MHz": 7.41}, "Mn": {"Vzz_1e21_V_per_m2": -2.99, "asymmetry": 0.39, "Vzz_axis": "along a", "isotope": "55Mn", "quadrupole_coupling_size_MHz": 23.8, "highest_NQR_line_MHz": 6.96}, "Te1": {"Vzz_1e21_V_per_m2": 9.33, "asymmetry": 0.45}, "Te2": {"Vzz_1e21_V_per_m2": 22.6, "asymmetry": 0.04}, "Te3": {"Vzz_1e21_V_per_m2": 12.1, "asymmetry": 0.14}, "Te4": {"Vzz_1e21_V_per_m2": -5.26, "asymmetry": 0.67}, "Te5": {"Vzz_1e21_V_per_m2": 43.9, "asymmetry": 0.16}}}, "structure": {"cell": {"a": 4.728, "b": 19.282, "c": 14.367}, "sites": [["Ba", "4a", 0, 0.1274, 0], ["Ba", "4a", 0, 0.1182, 0.3399], ["La", "4a", 0, 0.183, 0.6766], ["Mn", "4a", 0, 0.4574, 0.075], ["Te", "4a", 0, 0.0162, 0.6619], ["Te", "4a", 0, 0.3159, 0.3294], ["Te", "4a", 0, 0.3225, 0.0161], ["Te", "4a", 0, 0.3432, 0.6712], ["Te", "4a", 0, 0.5111, 0.9054]], "relaxed_in": "r²SCAN+rVV10", "starting_structure": "a calculated one from the Alexandria database"}, "ground_state": {"method": "r²SCAN+rVV10", "program": "dft", "energy_above_hull_meV_per_atom": 73, "magnetic_order": "antiferromagnetic"}, "notes_on_the_results": {"notes": ["By Löwdin's projections, Mn's d orbitals hold 5.42 electrons, and dxy + dx²−y² − (dxz + dyz)/2 − dz² is −0.04, with z along the axis of Vzz. These counts move charge from anions to cations, so they compare only between sites with like neighbours, and to about 0.03 electron. A positive imbalance makes Vzz more positive, but uneven p orbitals, which aren't counted, often outweigh it.", "Where the asymmetry is near 1, Vzz's sign and axis say little.", "The remaining notes are on the crystal's structure and ground state.", "Against the structure on which the magnetic orders were first compared, the lowest one's relaxation strains the crystal by up to 1.6% and shifts atoms by up to 0.14 Å.", "The ground state's band edges weren't searched for again with spin–orbit coupling, so its gap with that may be too wide."]}, "run_times": {"this_property": ["r²SCAN+rVV10 single point with electric field gradients (36 atoms, 80 k-points, spin-polarised): 8.2 min on 16 vCPUs (AMD EPYC).", "r²SCAN+rVV10 single point (36 atoms, 80 k-points, spin-polarised): 11 min on 16 vCPUs (AMD EPYC).", "Together these used 5.0 vCPU-hours."]}}